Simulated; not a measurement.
{"material": "amorphous P₀.₈Ta₀.₂O₂.₅ on GaN", "family": "amorphous insulators on GaN and silicon carbide", "design": {"channel": "GaN", "host": "P", "guest": "Ta", "share": 0.2, "nitrogen": 0}, "what": "one cell of amorphous P₀.₈Ta₀.₂O₂.₅", "formula": "Ta6O75P24", "method": "Quenched from the melt with the learned potential PET-MAD, which also gave the vibrations, and relaxed with its cell in r²SCAN (our DFT code). The gap with vibrations is from one snapshot, so its difference from the gap at rest is noisy. A gap is at Γ. It passes over one filled level for every 20 anions, and up to as many empty ones that are spread over fewer than ten atoms. The optical permittivity is from r²SCAN in VASP.", "check_against_measurements": {"summary": "Barriers for holes were compared with 18 photoemission values from three groups, mostly of simple oxides on GaN. A change of insulator within one group's values was 0.63 eV off, against 1.03 eV for predicting no change, but among the metal oxides alone it was hardly better than predicting no change. Barriers for electrons failed the same check (1.6 eV off, no better than no change), and oxynitrides, the interface's own dipole and the other properties are unchecked.", "properties": {"barrier for holes": {"bar": "missed, with an error in a change of 0.63 eV, where 0.5 was allowed and predicting no change gives 1.03", "least_change_taken_as_resolved": "0.65 eV"}}, "failed": {"barrier for electrons": "an error in a change of 1.63 eV, against a bar of 0.50 and 1.60 for predicting no change"}}, "known_limit": "Against 12 measured cases on GaN and SiC, ten of this method's conduction edges were within about 0.8 eV, as often high as low. MgO's was about 3 eV too low, and that of an oxide of Al and Ti 1.5 eV too high. So a change in the barrier for electrons between insulators was no better than predicting none.", "caveats": ["By our own rule, a cell is partly crystallised if its cations' strongest Bragg peak is over half a perfect crystal's. Glassy ones have 0.15 to 0.4 of it, and some lie between.", "The hybrid's gaps of these glasses can miss those of real films by about 2 eV either way. Silica's is 9.9 eV against a measured 8.9 (Afanas'ev and Stesmans, 2000), and MgO's barriers on GaN are 2.3 eV for holes and 0.1 for electrons, against a measured 1.2 and 2.8 (Supardan and colleagues, 2019)."], "quench_ps": 14.1, "partly_crystallised": false, "density_g_cm3": 2.936, "optical_permittivity_zz": 2.266, "gap_ev": {"r2scan": 4.209, "hse06": 5.396, "dielectric_dependent_pbe0": 8.081, "dielectric_dependent_pbe0_with_vibrations": 7.982}, "cations": {"P": {"anions_around": 4.042, "median_bond_angstrom": 1.563}, "Ta": {"anions_around": 5.833, "median_bond_angstrom": 1.981}}, "largest_force_left_ev_angstrom": 0.066, "structure_from_learned_potential": {"lattice_angstrom": [[12.115, 0.0, 0.0], [0.0, 12.115, 0.0], [0.0, 0.0, 12.115]], "sites_fractional": [["O", 0.0168, 0.2107, 0.3455], ["O", 0.9417, 0.6279, 0.4395], ["O", 0.426, 0.9237, 0.4187], ["O", 0.1121, 0.3545, 0.7256], ["O", 0.8227, 0.7039, 0.829], ["O", 0.8824, 0.1003, 0.9044], ["O", 0.0905, 0.6188, 0.7085], ["O", 0.6654, 0.667, 0.3135], ["P", 0.2918, 0.9026, 0.1042], ["O", 0.4347, 0.1282, 0.282], ["P", 0.7065, 0.5364, 0.5883], ["O", 0.113, 0.8963, 0.6474], ["O", 0.0967, 0.7708, 0.4284], ["Ta", 0.6418, 0.5514, 0.2046], ["O", 0.7117, 0.4383, 0.2856], ["O", 0.6064, 0.8308, 0.417], ["P", 0.81, 0.0077, 0.5878], ["O", 0.6808, 0.3541, 0.8876], ["O", 0.6625, 0.2334, 0.279], ["O", 0.3511, 0.6478, 0.1995], ["P", 0.5398, 0.5553, 0.7623], ["P", 0.1924, 0.615, 0.6233], ["P", 0.0937, 0.613, 0.8401], ["O", 0.5077, 0.4342, 0.7132], ["O", 0.1255, 0.5806, 0.5157], ["O", 0.4326, 0.3576, 0.9658], ["P", 0.4413, 0.7285, 0.1665], ["O", 0.0801, 0.0861, 0.5433], ["O", 0.4748, 0.2473, 0.7857], ["O", 0.9956, 0.542, 0.1469], ["P", 0.0732, 0.4779, 0.2296], ["O", 0.3942, 0.8173, 0.0836], ["O", 0.9547, 0.2857, 0.5738], ["O", 0.7961, 0.5953, 0.157], ["O", 0.6415, 0.4727, 0.0617], ["O", 0.8637, 0.0243, 0.7082], ["P", 0.8671, 0.7127, 0.5085], ["O", 0.4121, 0.2946, 0.5966], ["O", 0.9134, 0.6774, 0.0174], ["P", 0.347, 0.2048, 0.2377], ["O", 0.7748, 0.3196, 0.4379], ["O", 0.3603, 0.3271, 0.2581], ["O", 0.8579, 0.3091, 0.2481], ["O", 0.5901, 0.5425, 0.8811], ["P", 0.7003, 0.788, 0.3356], ["P", 0.2047, 0.4244, 0.761], ["P", 0.5119, 0.3112, 0.6776], ["O", 0.0456, 0.3499, 0.1755], ["O", 0.1597, 0.1295, 0.0144], ["O", 0.9404, 0.7828, 0.5754], ["Ta", 0.8001, 0.2788, 0.5921], ["O", 0.1856, 0.8586, 0.0735], ["P", 0.9828, 0.3055, 0.2813], ["Ta", 0.0866, 0.2107, 0.6201], ["O", 0.6443, 0.5865, 0.6935], ["O", 0.4758, 0.803, 0.2655], ["O", 0.7944, 0.523, 0.9369], ["O", 0.017, 0.1548, 0.7501], ["O", 0.3041, 0.3563, 0.8028], ["O", 0.7786, 0.1284, 0.5502], ["O", 0.1012, 0.599, 0.3109], ["O", 0.7768, 0.4404, 0.6319], ["P", 0.8677, 0.6261, 0.907], ["P", 0.8955, 0.124, 0.7884], ["O", 0.3412, 0.1964, 0.1065], ["O", 0.8007, 0.7774, 0.4223], ["O", 0.3374, 0.1741, 0.908], ["O", 0.1904, 0.9624, 0.4228], ["O", 0.8261, 0.2235, 0.7392], ["O", 0.2548, 0.1706, 0.6756], ["P", 0.4785, 0.8093, 0.3989], ["O", 0.3192, 0.5079, 0.4035], ["O", 0.1303, 0.7073, 0.9019], ["O", 0.9086, 0.9785, 0.5113], ["O", 0.6178, 0.2741, 0.6319], ["O", 0.2137, 0.2857, 0.522], ["O", 0.7269, 0.8586, 0.2435], ["O", 0.4439, 0.6255, 0.7596], ["Ta", 0.0596, 0.918, 0.519], ["O", 0.7194, 0.9294, 0.5903], ["O", 0.351, 0.1273, 0.4925], ["P", 0.2785, 0.1236, 0.0183], ["O", 0.9438, 0.735, 0.2194], ["Ta", 0.3135, 0.0242, 0.3648], ["O", 0.9768, 0.5609, 0.864], ["O", 0.5045, 0.5004, 0.2525], ["O", 0.2404, 0.1552, 0.2865], ["O", 0.5433, 0.6735, 0.1213], ["O", 0.7925, 0.6371, 0.578], ["P", 0.3066, 0.2147, 0.5699], ["P", 0.0697, 0.6514, 0.4188], ["Ta", 0.3466, 0.4906, 0.2663], ["P", 0.6767, 0.4608, 0.9414], ["O", 0.2648, 0.7083, 0.6172], ["P", 0.3903, 0.288, 0.8785], ["O", 0.6342, 0.5171, 0.495], ["O", 0.1728, 0.5046, 0.8569], ["O", 0.4327, 0.7129, 0.4523], ["O", 0.3082, 0.9444, 0.2233], ["O", 0.249, 0.4993, 0.6639], ["P", 0.9097, 0.647, 0.146], ["O", 0.3351, 0.0058, 0.0276], ["P", 0.7413, 0.3159, 0.3142], ["O", 0.0119, 0.4278, 0.3376], ["O", 0.1951, 0.4759, 0.197]]}, "structure_after_r2scan": {"lattice_angstrom": [[11.837, 0.097, -0.508], [0.097, 12.066, 0.337], [-0.508, 0.337, 12.025]], "sites_fractional": [["O", 0.0154, 0.1954, 0.3456], ["O", 0.9304, 0.6261, 0.4397], ["O", 0.4095, 0.9176, 0.4193], ["O", 0.1205, 0.3474, 0.7276], ["O", 0.8261, 0.6748, 0.8119], ["O", 0.8788, 0.1002, 0.9117], ["O", 0.1282, 0.6352, 0.7417], ["O", 0.6571, 0.6848, 0.2999], ["P", 0.2485, 0.9187, 0.0987], ["O", 0.4268, 0.1112, 0.283], ["P", 0.6903, 0.539, 0.5684], ["O", 0.1188, 0.8772, 0.6552], ["O", 0.0868, 0.7692, 0.4341], ["Ta", 0.6335, 0.5777, 0.1826], ["O", 0.7262, 0.4608, 0.2582], ["O", 0.6049, 0.853, 0.3941], ["P", 0.7964, 0.0116, 0.5927], ["O", 0.7322, 0.3325, 0.0021], ["O", 0.6321, 0.2706, 0.2606], ["O", 0.3323, 0.6458, 0.2072], ["P", 0.562, 0.5288, 0.7618], ["P", 0.2074, 0.6166, 0.6429], ["P", 0.1291, 0.5969, 0.8704], ["O", 0.4996, 0.4312, 0.6912], ["O", 0.1163, 0.5846, 0.5456], ["O", 0.4833, 0.3533, 0.9544], ["P", 0.4082, 0.7355, 0.1651], ["O", 0.0686, 0.0765, 0.5606], ["O", 0.5019, 0.2404, 0.7782], ["O", 0.9806, 0.546, 0.1622], ["P", 0.0642, 0.4731, 0.2445], ["O", 0.3378, 0.8194, 0.082], ["O", 0.9533, 0.2864, 0.573], ["O", 0.7886, 0.6394, 0.1438], ["O", 0.6379, 0.5226, 0.0313], ["O", 0.854, 0.026, 0.7167], ["P", 0.857, 0.7149, 0.498], ["O", 0.405, 0.2859, 0.5869], ["O", 0.9275, 0.6852, 0.0092], ["P", 0.3467, 0.2034, 0.2365], ["O", 0.7643, 0.3322, 0.4246], ["O", 0.3694, 0.3206, 0.2685], ["O", 0.8451, 0.2977, 0.2466], ["O", 0.6578, 0.4621, 0.8368], ["P", 0.693, 0.8067, 0.3141], ["P", 0.2184, 0.4093, 0.7717], ["P", 0.5129, 0.3082, 0.663], ["O", 0.0337, 0.3514, 0.1824], ["O", 0.1821, 0.176, 0.9532], ["O", 0.9335, 0.7718, 0.5783], ["Ta", 0.7957, 0.2856, 0.5812], ["O", 0.1378, 0.9055, 0.0427], ["P", 0.9749, 0.2967, 0.2845], ["Ta", 0.0845, 0.2008, 0.6324], ["O", 0.6279, 0.5876, 0.6691], ["O", 0.4494, 0.8115, 0.2602], ["O", 0.8298, 0.5099, 0.9576], ["O", 0.0148, 0.1501, 0.7613], ["O", 0.3213, 0.333, 0.8074], ["O", 0.7728, 0.1353, 0.5452], ["O", 0.0986, 0.587, 0.3364], ["O", 0.7747, 0.4485, 0.6195], ["P", 0.8865, 0.6157, 0.907], ["P", 0.8906, 0.1251, 0.7948], ["O", 0.3389, 0.2143, 0.1035], ["O", 0.8047, 0.7944, 0.4018], ["O", 0.3924, 0.1624, 0.9219], ["O", 0.1687, 0.9658, 0.427], ["O", 0.8221, 0.2289, 0.7362], ["O", 0.2613, 0.1591, 0.6766], ["P", 0.4775, 0.8136, 0.3941], ["O", 0.3498, 0.4969, 0.4144], ["O", 0.1786, 0.6678, 0.9527], ["O", 0.8929, 0.973, 0.5244], ["O", 0.618, 0.2792, 0.6145], ["O", 0.197, 0.279, 0.5185], ["O", 0.7118, 0.8773, 0.2171], ["O", 0.4803, 0.5937, 0.8136], ["Ta", 0.0494, 0.9117, 0.5282], ["O", 0.6975, 0.9418, 0.5926], ["O", 0.3367, 0.1209, 0.4885], ["P", 0.2926, 0.1418, 0.0046], ["O", 0.9636, 0.7505, 0.2087], ["Ta", 0.2893, 0.0213, 0.3617], ["O", 0.0042, 0.5579, 0.8783], ["O", 0.5075, 0.5057, 0.2334], ["O", 0.2313, 0.1611, 0.272], ["O", 0.5106, 0.6937, 0.1118], ["O", 0.7624, 0.6491, 0.5476], ["P", 0.2971, 0.2058, 0.5649], ["P", 0.0628, 0.6485, 0.4324], ["Ta", 0.3533, 0.4852, 0.2745], ["P", 0.7107, 0.4473, 0.9656], ["O", 0.2881, 0.6994, 0.6173], ["P", 0.4314, 0.2781, 0.8775], ["O", 0.6148, 0.5114, 0.4734], ["O", 0.1947, 0.4771, 0.8742], ["O", 0.4598, 0.7098, 0.4552], ["O", 0.2619, 0.9396, 0.2241], ["O", 0.2611, 0.4953, 0.6827], ["P", 0.9126, 0.6661, 0.1408], ["O", 0.3215, 0.0187, 0.044], ["P", 0.7295, 0.3345, 0.297], ["O", 0.0044, 0.4139, 0.3479], ["O", 0.1881, 0.4715, 0.219]]}, "run_times": ["r²SCAN and HSE06 on the channel's crystal in our DFT code (4 atoms): 11 s on 16 vCPUs (Intel Xeon).", "melt, quench and vibrations of the glass with PET-MAD, 6 runs (105 atoms): 1,913 to 1,965 s each on 4 vCPUs (AMD EPYC).", "r²SCAN relaxation of the glass in our DFT code, 6 runs (105 atoms): 298 to 914 s each on 16 vCPUs (AMD EPYC, Intel Xeon).", "levels of the glass in our DFT code, once with HSE06 and twice with dielectric-dependent PBE0, 6 runs (105 atoms): 235 to 437 s each on 16 vCPUs (AMD EPYC, Intel Xeon).", "melt and quench of the insulator on the channel with PET-MAD, 10 runs (282 atoms): 1,233 to 5,911 s each on 16 vCPUs (AMD EPYC).", "r²SCAN relaxation of the stack in our DFT code, 10 runs (372 atoms): 541 to 1,121 s each on 16 vCPUs (AMD EPYC, Intel Xeon)."]}